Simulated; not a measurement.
{"formula": "CsYCdSe3", "space_group": "Cmcm", "property": "relaxed structure and ground state", "method": {"name": "rev-vdW-DF2", "program": "VASP 6.6.1", "in_general": "The crystal is relaxed with density functional theory in VASP, a plane-wave PAW code, using rev-vdW-DF2, a nonlocal van der Waals functional, with spin. DFT starts from a learned potential's guess (PET-MAD or PET-OMat) where that lies near the starting structure, and from the starting structure too where the guess goes far. A few collinear magnetic orders are tried wherever a moment survives, and the relaxation keeps the starting symmetry unless such an order lowers it. All this is at 0 K, for perfectly ordered crystals, without zero-point energy, spin–orbit coupling or a Hubbard U. VASP gives the energies, forces and stresses, and our own optimiser moves the atoms and the cell, with the stress corrected for the finite cutoff."}, "structure": {"cell": {"a": 4.251, "b": 15.843, "c": 11.072}, "sites": [["Cs", "4c", 0, 0.2559, 0.25], ["Y", "4a", 0, 0, 0], ["Cd", "4c", 0, 0.5423, 0.25], ["Se", "4c", 0, 0.9387, 0.25], ["Se", "8f", 0, 0.3785, 0.5434]], "relaxed_in": "rev-vdW-DF2", "starting_structure": "a measured one from the Crystallography Open Database", "before_relaxation": {"space_group": "Cmcm", "cell": {"a": 4.239, "b": 15.819, "c": 11.064}, "sites": [["Cs", "4c", 0, 0.2576, 0.25], ["Y", "4a", 0, 0, 0], ["Cd", "4c", 0, 0.5423, 0.25], ["Se", "4c", 0, 0.9408, 0.25], ["Se", "8f", 0, 0.3796, 0.5451]]}}, "values": {"volume_Å3_per_atom": 31.07, "density_g_per_cm3": 5.09, "formation_energy_eV_per_atom": -1.406, "band_gap_eV": 2.02, "least_direct_gap_eV": 2.02, "magnetic_order": "none"}, "measured": ["Measured at 153 K: a = 4.239 Å, b = 15.819 Å and c = 11.064 Å (Mitchell et al., Inorganic Chemistry, 2003; COD 4313788). The relaxed volume is 0.5% larger. In the measured cell, the relaxed fractional coordinates put every atom within 0.04 Å of its measured place."], "notes_on_the_results": {"notes": ["Relaxed CsYCdSe₃: space group Cmcm, 12 atoms in the primitive cell, 31.07 Å³ per atom, 5.09 g/cm³", "Neighbours: Cs has 8 Se (2 at 3.59 and 6 at 3.78 Å). Y has 6 Se (4 at 2.91 and 2 at 2.93 Å) [YSe₆ octahedron, angles 86 to 94°]. Cd has 4 Se (2 at 2.61 and 2 at 2.69 Å) [CdSe₄ tetrahedron, angles 105 to 123°]. Se1 has 2 Cd at 2.69 Å, 2 Y at 2.93 Å and 2 Cs at 3.59 Å. Se2 has 1 Cd at 2.61 Å, 2 Y at 2.91 Å and 3 Cs at 3.78 Å. The shortest Y–Cd distance is 3.55 Å and Cs–Cd 4.00 Å.", "Formation energy: −1.406 eV per atom, from bcc Cs (space group Im-3m), hcp Y (space group P6_3/mmc), hcp Cd (space group P6_3/mmc) and trigonal Se (space group P3_121).", "Magnetism: no moments survive from a start with parallel spins.", "Band gap (rev-vdW-DF2): 2.02 eV, direct, at Γ."]}, "run_times": {"this_calculation": ["VASP, rev-vdW-DF2 single point, 2 runs (12 atoms): 70 s (20 k-points, spin-polarised, light settings) and 85 s (81 k-points) on 16 vCPUs (Intel Xeon).", "The learned potential PET-OMat, finite-difference Hessian to precondition DFT's relaxation (12 atoms): 10 s on 4 vCPUs (Intel Xeon).", "VASP, rev-vdW-DF2 relaxation (12 atoms, 20 k-points, 4 steps): 4.3 min on 16 vCPUs (Intel Xeon).", "VASP, rev-vdW-DF2 single point with band energies (12 atoms, 24 k-points, bands at 53 k-points): 2.3 min on 16 vCPUs (AMD EPYC).", "Together these used 2.5 vCPU-hours."]}}